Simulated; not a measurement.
{"formula": "Ba3Ge2As4", "space_group": "C2/c", "property": "spin–orbit splittings at the band edges", "method": {"name": "r²SCAN with spin–orbit coupling", "program": "dft", "known_error": "In our tests on 11 semiconductors with no atom heavier than tellurium, r²SCAN's split-off energies were typically 5% under the measured ones (in Carrier and Wei, arXiv:cond-mat/0403409), while its gaps are usually too narrow, and its spin splittings have had only one test against measurement (Sakano et al., arXiv:1205.3005)."}, "notes": ["The bands, and so the gap, were made self-consistent with spin–orbit coupling, with no atom moved.", "The crystal has an inversion, which with time reversal keeps every level twofold, so no band's spins are split."], "caution": "The crystal's structure or ground state is in some doubt; see the notes after the results.", "values": {"r²SCAN_gap_without_the_coupling_eV": 0.89, "r²SCAN_gap_with_the_coupling_eV": 0.87, "valence_top_at": "Γ", "conduction_bottom_at": "Γ", "valence_spin_splitting_meV": 0, "valence_spin_splitting_coefficient_α_eV_Å": 0, "conduction_spin_splitting_meV": 0, "conduction_spin_splitting_coefficient_α_eV_Å": 0}, "structure": {"cell": {"a": 9.673, "b": 17.657, "c": 7.741, "beta": 122.19}, "sites": [["Ba", "4e", 0, 0.0585, 0.25], ["Ba", "4e", 0, 0.566, 0.25], ["Ba", "4e", 0, 0.8115, 0.25], ["Ge", "8f", 0.1519, 0.3212, 0.3439], ["As", "8f", 0.2449, 0.4324, 0.2529], ["As", "8f", 0.2451, 0.1974, 0.2858]], "relaxed_in": "r²SCAN+rVV10", "starting_structure": "a calculated one from the Open Quantum Materials Database"}, "ground_state": {"method": "r²SCAN+rVV10", "program": "dft", "energy_above_hull_meV_per_atom": 0, "magnetic_order": "none"}, "notes_on_the_results": {"notes": ["Without the coupling, neither edge is a threefold level that lies clear of the other bands, so no split-off energy is given.", "The remaining notes are on the crystal's structure and ground state.", "At its size, the gap in r²SCAN+rVV10 is typically 20 to 40% too narrow, by our tests, and can be under half the real one."]}, "run_times": {"this_property": ["r²SCAN single point (18 atoms, 16 k-points): 19 s on 4 vCPUs (Intel Xeon).", "r²SCAN single point (18 atoms, 80 k-points): 12 s on 16 vCPUs (Intel Xeon).", "r²SCAN single point with band energies, 2 runs (18 atoms, 40 k-points): 12 s (bands at 15 k-points) and 32 s (bands at 79 k-points) on 16 vCPUs.", "r²SCAN+SOC single point with band energies (18 atoms, 36 k-points, with a search for the band edges over many further k-points): 70 s on 16 vCPUs (AMD EPYC).", "Together these used 35 vCPU-minutes."]}}